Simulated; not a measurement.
{"formula": "NaAuThSe3", "space_group": "Cmcm", "property": "spin–orbit splittings at the band edges", "method": {"name": "r²SCAN with spin–orbit coupling", "program": "dft", "known_error": "In our tests on 11 semiconductors with no atom heavier than tellurium, r²SCAN's split-off energies were typically 5% under the measured ones (in Carrier and Wei, arXiv:cond-mat/0403409), while its gaps are usually too narrow, and its spin splittings have had only one test against measurement (Sakano et al., arXiv:1205.3005)."}, "notes": ["The bands, and so the gap, were made self-consistent with spin–orbit coupling, with no atom moved.", "The crystal has an inversion, which with time reversal keeps every level twofold, so no band's spins are split.", "The remaining notes are on the crystal's structure and ground state.", "The gap in r²SCAN+rVV10 is typically 20 to 30% too narrow, by our tests."], "values": {"r²SCAN_gap_without_the_coupling_eV": 1.7, "r²SCAN_gap_with_the_coupling_eV": 1.64, "valence_top_at": "Γ", "conduction_bottom_at": "Γ", "valence_spin_splitting_meV": 0, "valence_spin_splitting_coefficient_α_eV_Å": 0, "conduction_spin_splitting_meV": 0, "conduction_spin_splitting_coefficient_α_eV_Å": 0}, "structure": {"cell": {"a": 4.172, "b": 13.614, "c": 10.846}, "sites": [["Na", "4c", 0, 0.2398, 0.25], ["Au", "4c", 0, 0.5312, 0.25], ["Th", "4a", 0, 0, 0], ["Se", "4c", 0, 0.9085, 0.25], ["Se", "8f", 0, 0.3563, 0.5588]], "relaxed_in": "r²SCAN+rVV10", "starting_structure": "a calculated one from the Open Quantum Materials Database"}, "ground_state": {"method": "r²SCAN+rVV10", "program": "dft", "energy_above_hull_meV_per_atom": 64, "magnetic_order": "none"}, "notes_on_the_results": {"notes": ["Without the coupling, neither edge is a threefold level that lies clear of the other bands, so no split-off energy is given."]}, "run_times": {"this_property": ["r²SCAN single point, 2 runs (12 atoms): 15 s (48 k-points) and 26 s (144 k-points) on 4 vCPUs (Intel Xeon).", "r²SCAN single point with band energies, 2 runs (12 atoms, 48 k-points): 14 s (bands at 4 k-points) and 16 s (bands at 52 k-points) on 4 vCPUs.", "r²SCAN+SOC single point with band energies (12 atoms, 48 k-points, with a search for the band edges over many further k-points): 15 s on 16 vCPUs (AMD EPYC).", "Together these used 8.7 vCPU-minutes."]}}